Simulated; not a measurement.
{"formula": "Sr3Ta4O12F2", "space_group": "R-3m", "property": "large polarons", "method": {"name": "r²SCAN, by Fröhlich's model and Feynman's solution of it, from the band masses, the Born charges and the vibrations at Γ", "program": "dft", "known_error": "In our tests on six simple semiconductors and halides, the electrons' coupling lay within 20% of the value that follows from measurements in five (listed by Devreese, arXiv:cond-mat/0004497) and was half of it in CuCl (whose measured phonon we took from memory), and holes, edges of d or f bands and compounds of Pb, Bi or Po weren't tested."}, "notes": ["Spin–orbit coupling is left out. Where an edge is made of the levels of Ta, other than s levels, it can change that carrier's mass severalfold, and the other values change with the mass.", "Masses are in electron masses, at the polar phonons' energy from each band edge, and α is the Fröhlich coupling. The model leaves out short-range forces, which can trap a carrier whatever its α.", "Here k is in the reciprocal vectors of the cell that is given.", "The remaining notes are on the crystal's structure and ground state.", "In a wide-gap oxide of Ti, V, Nb, Ta, Mo or W, the gap in r²SCAN is typically 0 to 15% below the measured edge of absorption, by our tests."], "caution": "Some of these results are doubtful; see the notes after them.", "values": {"electron_frohlich_coupling": null, "electron_polaron_binding_meV": null, "electron_polaron_mass_m_e": null, "hole_frohlich_coupling": null, "hole_polaron_binding_meV": null, "hole_polaron_mass_m_e": null, "mean_longitudinal_polar_phonon_meV": null}, "structure": {"cell": {"a": 7.529, "c": 18.01}, "sites": [["Sr", "9d", 0.5, 0, 0.5], ["Ta", "3b", 0, 0, 0.5], ["Ta", "9e", 0.5, 0, 0], ["O", "18h", 0.121, 0.879, 0.6892], ["O", "18h", 0.1277, 0.8723, 0.4404], ["F", "6c", 0, 0, 0.1238]], "relaxed_in": "r²SCAN", "starting_structure": "a calculated one from the Materials Project"}, "ground_state": {"method": "r²SCAN", "program": "dft", "energy_above_hull_meV_per_atom": 23, "magnetic_order": "none"}, "notes_on_the_results": {"notes": ["A vibration at Γ is too near zero to tell whether the crystal would distort. It lies at 20i cm⁻¹, and its kinetic energy is 96% Ta.", "ε∞ is 4.17. What follows is for the undistorted crystal, and leaves out any vibration that stays imaginary with the long wave's own field. By the others, 1/ε∞ − 1/ε₀, as a mean over directions, is 0.235. The longitudinal polar modes that screen most lie between 27 and 94 meV. One mean stands for them only roughly. Of all this, only ε∞ counts as a value.", "Electrons, at Γ: the conductivity mass is 0.81, and α uses ⟨√m⟩² = 0.81, over 2 bands. Summed over the polar modes, α is 3.16, and with a mean phonon of 68 meV the length √(ħ/2mω) is 8.3 Å. The polaron is bound by 224 meV, and its mass is 1.6. The bands' mixing, which is left out, would make the polaron heavier. None of these numbers for the electrons counts as a value, since the crystal may distort.", "Holes, at a point near k = (0.34, 0.34, 0): the conductivity mass is 2.8, and α uses ⟨√m⟩² = 3.6. Summed over the polar modes, α is 6.72, and with a mean phonon of 67 meV the length √(ħ/2mω) is 3.9 Å. The polaron is bound by 518 meV, and its mass is 250. With the band's anisotropy, the coupling is taken to add to the polaron's mass as α = 9.60 would in a round band. By direction and band, the masses run from about 1.6 to 29 or more, so one mass stands for them only roughly. The polaron's binding and mass are unsure, since so strongly coupled a carrier may well trap itself and hop, which a large polaron's model doesn't describe. None of these numbers for the holes counts as a value, since the crystal may distort."]}, "run_times": {"this_property": ["r²SCAN DFPT Γ-point phonons, permittivity and Born charges with their ground state (21 atoms, 3×3×3 k-mesh, further k-points of its own for the field's response): 74 s on 4 vCPUs (AMD EPYC).", "r²SCAN single point with band energies, 2 runs (21 atoms, 3×3×3 k-mesh): 11 s (bands at 56 k-points) and 17 s (bands at 197 k-points) on 16 vCPUs (AMD EPYC).", "r²SCAN single point with band energies (21 atoms, 3×3×3 k-mesh, bands at 1 k-point): 9 s on 4 vCPUs (AMD EPYC).", "Together these used 13 vCPU-minutes."]}}